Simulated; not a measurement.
{"formula": "Bi2Se3", "space_group": "Pnma", "property": "lattice thermal conductivity", "of": {"temperature_K": 600}, "method": {"name": "the phonons' Boltzmann equation with three-phonon, four-phonon and isotope scattering, and wave-like tunnelling between branches, on forces from r²SCAN+rVV10", "program": "The DFT code, phono3py 4.13 and FourPhonon 1.3, with our own scripts for the force constants", "known_error": "In our tests near 300 K, some in PBEsol, crystals that were too anharmonic for this method or had imaginary modes came out at 0.3 to 4 times the measured value."}, "notes": ["An element's sites are numbered in the order in which the structure lists them.", "Wavevectors q are in the reciprocal axes of the conventional cell.", "The vibrations are calculated without spin–orbit coupling, which can shift them with such heavy atoms.", "The remaining notes are on the crystal's structure and ground state.", "A real form can lie above another if it is made at high pressure or temperature. DFT can also misrank two forms, as r²SCAN puts rutile above anatase, and hcp Co above bcc.", "Without spin–orbit coupling, the gap in r²SCAN+rVV10 of a compound of Pb, Bi or Po can be far wider than the real one, as it is in PbTe and Bi₂Te₃.", "With spin–orbit coupling a gap in r²SCAN+rVV10 is usually too narrow, so it needn't be nearer the real one than the gap without."], "caution": "Some of these results are doubtful; see the notes after them.", "values": {"conductivity_W_per_m_K": null}, "structure": {"cell": {"a": 11.963, "b": 4.121, "c": 11.541}, "sites": [["Bi", "4c", 0.0147, 0.25, 0.171], ["Bi", "4c", 0.3449, 0.25, 0.9614], ["Se", "4c", 0.0534, 0.25, 0.633], ["Se", "4c", 0.2161, 0.25, 0.3027], ["Se", "4c", 0.3745, 0.25, 0.5531]], "relaxed_in": "r²SCAN+rVV10", "starting_structure": "a measured one from the Crystallography Open Database"}, "ground_state": {"method": "r²SCAN+rVV10", "program": "dft", "energy_above_hull_meV_per_atom": 11, "magnetic_order": "none"}, "notes_on_the_results": {"notes": ["The conductivity isn't settled, since at 600 K the calculated widths of its phonons are on average 8.4% of their frequencies, and we trust this perturbation theory only up to 8%. The fitted force constants give no imaginary phonon.", "Much of the heat would pass by tunnelling between modes, which this method overestimates in a crystal of weakly bound layers, chains or molecules. The solution itself came to 0.54 W/(m K), as a mean over directions. That and the figures below may be far off, and count as no values. In our tests, crystals that were too anharmonic mostly came out at 0.4 to 0.9 times their measured conductivities, but CuI at 4 times. The force constants were fitted to the forces in 70 randomly displaced supercells, with Born charges found by perturbation theory with r²SCAN.", "By direction, the solution came to 0.24 W/(m K) along a, 0.81 along b and 0.57 along c. The lowest isn't settled, since much of it is tunnelling between modes, which this method overestimates across weakly bound layers or chains.", "The heat capacity is 1.45 MJ/(m³ K). In displacements as large as classical thermal motion's, the cubic forces are 28% of the harmonic ones. The strongest bonds set that figure, which says little of a loosely held atom. Over all the modes, most of which carry little heat, the phonons' widths are on average 8.4% of their frequencies. Four-phonon collisions make 15% of the scattering of those that carry the heat.", "Half of the heat is carried by phonons below 23 cm⁻¹, and nine tenths below 83, in a spectrum that reaches 191. Half is carried by free paths of over 7.0 nm, in modes that hold 1.2% of the heat capacity. Half is carried by phonons that are faster than 1.3 km/s, and half by those that live longer than 5.0 ps. These medians follow whichever modes still carry the heat, so more scattering can raise them.", "By frequency, in steps of 20 cm⁻¹ from zero, the shares of the heat are 37, 35, 11, 6, 3 and 3%, with 4% above 120. By branch, counted from the lowest at each wavevector, the first 6 carry 19, 20, 16, 8, 4 and 2%, and the other 54 together 30%.", "These are the 8 modes with the largest shares of the heat on this mesh of 325 wavevectors, each with its number of equivalent wavevectors, its frequency, speed and lifetime, and their joint share: branch 3 at q = (0, 1/13, 0), ×2, 19 cm⁻¹, 3.0 km/s, 16 ps, 4.0%; branch 3 at q = (1/5, 1/13, 0), ×4, 20 cm⁻¹, 2.7 km/s, 8.9 ps, 2.8%; branch 1 at q = (0, 0, 1/5), ×2, 10 cm⁻¹, 1.7 km/s, 37 ps, 2.5%; branch 2 at q = (1/5, 1/13, 1/5), ×8, 15 cm⁻¹, 1.5 km/s, 13 ps, 2.3%; branch 3 at q = (0, 0, 1/5), ×2, 16 cm⁻¹, 2.7 km/s, 11 ps, 2.0%; branch 2 at q = (1/5, 0, 0), ×2, 9 cm⁻¹, 1.5 km/s, 36 ps, 1.9%; branch 4 at q = (0, 1/13, 1/5), ×4, 26 cm⁻¹, 2.8 km/s, 5.5 ps, 1.9%; branch 4 at q = (1/5, 0, 1/5), ×4, 21 cm⁻¹, 2.3 km/s, 8.3 ps, 1.8%. The modes nearest Γ also stand for the longer waves that the mesh misses, so their shares, and those of the lowest frequencies, depend on the mesh.", "It would be 12% higher without four-phonon scattering, the same with one isotope of each element, and 1% lower by relaxation times, which treat every collision as resisting the flow. Tunnelling between modes gives 37% of it, or 0.20 W/(m K), which is left out of the shares of the heat above. Our own correction for the longest sound waves, which phono3py's mesh samples poorly, gives 9% of the conductivity. In grains of 100 nm, whose walls scatter every phonon, it is 0.50 W/(m K), or 93% as much. Of the heat in those grains, tunnelling aside, half is carried below 26 cm⁻¹ and nine tenths below 94, and the lowest three branches carry 50%. Tunnelling isn't calculated again for the mean values without four-phonon scattering, with one isotope of each element and in grains, but is held at 0.20 W/(m K).", "By the fitted force constants, the lowest optical mode at Γ is 13 cm⁻¹, moving the atoms mostly along b, with 66% of its kinetic energy on Bi (40% on Bi2 and 26% on Bi1) and 34% on Se (11% on Se3 and 11% on Se1); and the lowest mode of the waves that double the cell, at q = (1/2, 0, 0), is 9 cm⁻¹, moving the atoms mostly along b, with 66% of its kinetic energy on Bi (37% on Bi2 and 28% on Bi1) and 34% on Se (12% on Se2 and 11% on Se3). Under 40 cm⁻¹ the fit can be off by tens of cm⁻¹, and can hide a weak instability.", "At 600 K its phonons are strongly damped. Heat then also shifts their frequencies, which is left out, and can change the value by a third or more.", "A separate calculation of its harmonic spectrum, by frozen waves, found no imaginary mode at its own wavevectors.", "The remaining notes are on the crystal's structure and ground state.", "The crystal lies 11 meV per atom above another structure of this formula, a measured one (COD 9011965) in space group R-3m.", "The ground state's band edges weren't searched for again with spin–orbit coupling, so its gap with that may be too wide."]}, "run_times": {"this_property": ["Drawing of randomly displaced supercells: 2 s on 4 vCPUs (Intel Xeon).", "r²SCAN+rVV10 single point, 74 runs: from 19 s (80 atoms, 2 k-points) to 2.4 min (100 atoms, 2×2×2 k-mesh) on 16 vCPUs, summing to 61 min.", "r²SCAN DFPT permittivity and Born charges with their ground state (20 atoms, 40 k-points, further k-points of its own for the field's response): 2.7 min on 16 vCPUs (AMD EPYC).", "phono3py and FourPhonon, phonon Boltzmann transport with three-phonon scattering and randomly sampled four-phonon processes, after a fit of force constants to given forces (20 atoms, 325 three-phonon q-points): 3.9 min on 16 vCPUs (AMD EPYC).", "Together these used 18 vCPU-hours."]}}